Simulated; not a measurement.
{"formula": "CoTe2O5", "space_group": "Pbcn", "property": "Bader charges", "method": {"name": "r²SCAN+U (U = 2.3 eV on Co), with Bader's analysis of the density", "program": "our DFT code", "known_error": "In our tests on over 100 crystals, our DFT code's and VASP's mean charges of an element differed by 0.01 e in the median, and by about 0.3 e at most, in perchlorates, where our DFT code's match a calculation with all the electrons."}, "notes": ["A Bader charge is not an oxidation state: in a salt it's usually smaller, and in an alloy it also counts how the atoms share the space.", "Our own script averages the atoms' charges, and gives any maximum of the density on a bond between two like atoms of a non-metal or metalloid to those atoms.", "The values leave out spin–orbit coupling.", "The remaining notes are on the crystal's structure and ground state.", "In our tests on oxides, the gap in r²SCAN with a U missed measured ones by 0.5 eV on average, and was about as often too wide as too narrow.", "r²SCAN+U can choose the wrong magnetic order, or give one to a crystal that really has none."], "caution": "The crystal's structure or ground state is in some doubt; see the notes after the results.", "values": {"mean_charges_e": {"Co": 1.47, "Te": 2.39, "O": -1.25}, "mean_basin_volumes_Å3": {"Co": 9.6, "Te": 17.3, "O": 14.7}}, "structure": {"cell": {"a": 7.347, "b": 10.709, "c": 5.977}, "sites": [["Co", "4c", 0, 0.0613, 0.25], ["Te", "8d", 0.1338, 0.3467, 0.4899], ["O", "4c", 0, 0.4403, 0.25], ["O", "8d", 0.152, 0.0628, 0.9494], ["O", "8d", 0.1899, 0.2089, 0.3077]], "relaxed_in": "r²SCAN+U (U = 2.3 eV on Co)", "starting_structure": "a calculated one from the Materials Project"}, "ground_state": {"method": "r²SCAN+U", "program": "our DFT code", "energy_above_hull_meV_per_atom": 25, "magnetic_order": "antiferromagnetic"}, "notes_on_the_results": {"notes": ["The remaining notes are on the crystal's structure and ground state.", "Another structure of this formula, one from the Materials Project in space group Pnma, lies 10 meV per atom below the crystal."]}, "run_times": {"this_property": ["Our DFT code, r²SCAN+U single point with Bader charges (32 atoms, 80 k-points, spin-polarised): 1.7 min on 16 vCPUs (AMD EPYC)."]}}